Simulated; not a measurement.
{"formula": "BaB2O4", "space_group": "R3c", "property": "lattice thermal conductivity", "of": {"temperature_K": 300}, "method": {"name": "the phonons' Boltzmann equation with three-phonon, four-phonon and isotope scattering, and wave-like tunnelling between branches, on forces from r²SCAN", "program": "The DFT code, phono3py 4.13 and FourPhonon 1.3, with our own scripts for the force constants", "known_error": "In our tests near 300 K, some in PBEsol, crystals that were too anharmonic for this method or had imaginary modes came out at 0.3 to 4 times the measured value."}, "notes": ["An element's sites are numbered in the order in which the structure lists them.", "Wavevectors q are in the reciprocal axes of the conventional cell.", "The remaining notes are on the crystal's structure and ground state.", "A real form can lie above another if it is made at high pressure or temperature. DFT can also misrank two forms, as r²SCAN puts rutile above anatase, and hcp Co above bcc.", "The gap in r²SCAN is typically 20 to 30% too narrow, by our tests."], "caution": "Some of these results are doubtful; see the notes after them.", "structure": {"cell": {"a": 12.57, "c": 12.701}, "sites": [["Ba", "18b", 0.0032, 0.3601, 0], ["B", "18b", 0.1232, 0.0221, 0.1382], ["B", "18b", 0.1296, 0.0426, 0.8761], ["O", "18b", 0.0218, 0.1186, 0.6357], ["O", "18b", 0.0413, 0.1241, 0.3782], ["O", "18b", 0.1417, 0.4288, 0.8116], ["O", "18b", 0.1696, 0.4177, 0.5374]], "relaxed_in": "r²SCAN", "starting_structure": "a measured one from the Crystallography Open Database"}, "values": {"conductivity_W_per_m_K": null}, "ground_state": {"method": "r²SCAN", "program": "dft", "energy_above_hull_meV_per_atom": 8, "magnetic_order": "none"}, "notes_on_the_results": {"notes": ["The conductivity isn't settled, since the calculation gives its phonons a mean width of 12.0% of their frequencies, which is too wide for the method, whose limit is 8%. That width may be the method's error, since the crystal has stiff bonds, with phonons up to 1558 cm⁻¹, and where such bonds swing, as in a molecular ion, this method can overstate four-phonon scattering. Without four-phonon scattering, whose calculated rates are unsure once they are so high, the mean width would be 4.5%. The fitted force constants give no imaginary phonon.", "The solution itself came to 0.79 W/(m K), as a mean over directions. That and the figures below may be far off, and count as no values. In our tests, crystals that were too anharmonic mostly came out at 0.4 to 0.9 times their measured conductivities, but CuI at 4 times. The force constants were fitted to the forces in 48 randomly displaced supercells, with Born charges found by perturbation theory with r²SCAN.", "By direction, the solution came to 0.77 W/(m K) in the plane of a and b, and 0.84 along c.", "The heat capacity is 1.84 MJ/(m³ K). In displacements as large as classical thermal motion's, the cubic forces are 13% of the harmonic ones. The strongest bonds set that figure, which says little of a loosely held atom. Over all the modes, most of which carry little heat, the phonons' widths are on average 12.0% of their frequencies, and would be 4.5% without four-phonon scattering. Four-phonon collisions make 39% of the scattering of those that carry the heat.", "Half of the heat is carried by phonons below 36 cm⁻¹, and nine tenths below 219, in a spectrum that reaches 1558 and whose widest gap runs from 791 to 959. Half is carried by free paths of over 4.2 nm, in modes that hold 0.82% of the heat capacity. Half is carried by phonons that are faster than 2.6 km/s, and half by those that live longer than 1.5 ps. These medians follow whichever modes still carry the heat, so more scattering can raise them.", "By frequency, in steps of 100 cm⁻¹ from zero, the shares of the heat are 78, 11, 4, 0, 0, 0 and 2%, with 5% above 700. By branch, counted from the lowest at each wavevector, the first 6 carry 23, 31, 11, 2, 1 and 1%, and the other 120 together 30%.", "These are the 8 modes with the largest shares of the heat on this mesh of 375 wavevectors, each with its number of equivalent wavevectors, its frequency, speed and lifetime, and their joint share: branch 2 at q = (1/5, 0, 1/5), ×6, 20 cm⁻¹, 2.8 km/s, 16 ps, 6.3%; branch 2 at q = (1/5, 0, 0), ×6, 17 cm⁻¹, 2.8 km/s, 9.4 ps, 4.8%; branch 3 at q = (0, 1/5, 1/5), ×6, 38 cm⁻¹, 5.4 km/s, 1.9 ps, 3.0%; branch 2 at q = (0, 1/5, 1/5), ×6, 18 cm⁻¹, 3.2 km/s, 5.0 ps, 2.7%; branch 2 at q = (1/5, 0, 2/5), ×6, 29 cm⁻¹, 3.5 km/s, 4.0 ps, 2.0%; branch 3 at q = (1/5, 0, 1/5), ×6, 34 cm⁻¹, 5.2 km/s, 1.4 ps, 1.9%; branch 1 at q = (0, 1/5, 1/5), ×6, 14 cm⁻¹, 2.8 km/s, 3.9 ps, 1.7%; branch 1 at q = (2/5, 1/5, 1/5), ×12, 24 cm⁻¹, 3.0 km/s, 2.3 ps, 1.6%. The modes nearest Γ also stand for the longer waves that the mesh misses, so their shares, and those of the lowest frequencies, depend on the mesh. The four-phonon rates are sampled at random, so the lifetime and share of a mode that is scattered mostly that way can be far off.", "It would be 40% higher without four-phonon scattering, 4% higher with one isotope of each element, and the same by relaxation times. Tunnelling between modes gives 58% of it, or 0.46 W/(m K), which is left out of the shares of the heat above. Our own correction for the longest sound waves, which phono3py's mesh samples poorly, gives 5% of the conductivity. In grains of 100 nm, whose walls scatter every phonon, it is 0.76 W/(m K), or 96% as much. Of the heat in those grains, tunnelling aside, half is carried below 38 cm⁻¹ and nine tenths below 235, and the lowest three branches carry 62%. With the bulk crystal's tunnelling, the conductivity within such a grain is 0.74 W/(m K) along a, 0.74 along b and 0.81 along c. Tunnelling isn't calculated again for the mean values without four-phonon scattering, with one isotope of each element and in grains, but is held at 0.46 W/(m K).", "By the fitted force constants, the lowest optical mode at Γ is 56 cm⁻¹, moving the atoms mostly along c, with 60% of its kinetic energy on O (26% on O2 and 23% on O1) and 32% on Ba; and the lowest mode of the waves that double the cell, at q = (0, 1/2, 1), is 21 cm⁻¹, moving the atoms mostly along c, with 54% of its kinetic energy on Ba and 40% on O (11% on O2 and 11% on O1). Under 40 cm⁻¹ the fit can be off by tens of cm⁻¹, and can hide a weak instability.", "At 300 K its phonons are strongly damped. Heat then also shifts their frequencies, which is left out, and can change the value by a third or more. The widths and the four-phonon share may be too high, and the conductivity too low, since the crystal has stiff bonds, with phonons up to 1558 cm⁻¹, and where such bonds swing, as in a molecular ion, this method can overstate four-phonon scattering.", "In its harmonic spectrum, by frozen waves, a mode at Γ or on the zone's boundary is too soft, beside the calculation's noise, to be sure of its frequency or that it's real.", "The remaining notes are on the crystal's structure and ground state.", "The crystal lies 8 meV per atom above another structure of this formula, one from our own calculations in space group P2_1/c."]}, "run_times": {"this_property": ["Drawing of randomly displaced supercells: 3 s on 4 vCPUs (AMD EPYC).", "r²SCAN single point, 52 runs: from 9 s (168 atoms, 1 k-point) to 62 s (210 atoms, 4 k-points) on 16 vCPUs (AMD EPYC), summing to 21 min.", "r²SCAN DFPT permittivity and Born charges with their ground state (42 atoms, 3×3×3 k-mesh, further k-points of its own for the field's response): 38 s on 16 vCPUs (AMD EPYC).", "phono3py and FourPhonon, phonon Boltzmann transport with three-phonon scattering and randomly sampled four-phonon processes, after a fit of force constants to given forces (42 atoms, 375 three-phonon q-points): 19 min on 16 vCPUs (AMD EPYC).", "Together these used 11 vCPU-hours."]}}